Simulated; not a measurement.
{"formula": "AsSe2", "space_group": "P2_1", "property": "Bader charges", "method": {"name": "r²SCAN+rVV10, with Bader's analysis of the density", "program": "our DFT code", "known_error": "In our tests on over 100 crystals, our DFT code's and VASP's mean charges of an element differed by 0.01 e in the median, and by about 0.3 e at most, in perchlorates, where our DFT code's match a calculation with all the electrons."}, "notes": ["Sites are numbered by element in the order of the structure's list, and are given only where an element's atoms differ by 0.05 e or more.", "A Bader charge is not an oxidation state: in a salt it's usually smaller, and in an alloy it also counts how the atoms share the space.", "Our own script averages the atoms' charges, and gives any maximum of the density on a bond between two like atoms of a non-metal or metalloid to those atoms."], "caution": "The crystal's structure or ground state is in some doubt; see the notes after the results.", "structure": {"cell": {"a": 7.496, "b": 10.446, "c": 8.162, "beta": 105.75}, "sites": [["As", "2a", 0.0426, 0, 0.3789], ["As", "2a", 0.095, 0.5075, 0.1567], ["As", "2a", 0.2585, 0.2829, 0.9312], ["As", "2a", 0.3868, 0.289, 0.467], ["Se", "2a", 0.0313, 0.2785, 0.6492], ["Se", "2a", 0.0398, 0.2822, 0.1138], ["Se", "2a", 0.2492, 0.9843, 0.6697], ["Se", "2a", 0.2745, 0.0099, 0.2117], ["Se", "2a", 0.3049, 0.5083, 0.9693], ["Se", "2a", 0.3093, 0.5104, 0.4421], ["Se", "2a", 0.3841, 0.7805, 0.6996], ["Se", "2a", 0.4113, 0.8057, 0.24]], "relaxed_in": "r²SCAN+rVV10", "starting_structure": "a guess, made by putting other elements into another crystal's structure, and relaxing or resizing it with learned potentials"}, "values": {"mean_charges_e": {"As": 0.57, "Se": -0.28}, "charges_of_unlike_sites_e": {"Se1": -0.38, "Se2": -0.4, "Se3": -0.2, "Se4": -0.2, "Se5": -0.37, "Se6": -0.35, "Se7": -0.17, "Se8": -0.19}, "mean_basin_volumes_Å3": {"As": 20.6, "Se": 28.1}}, "ground_state": {"method": "r²SCAN+rVV10", "program": "our DFT code", "energy_above_hull_meV_per_atom": 21, "magnetic_order": "none"}, "notes_on_the_results": {"notes": ["The remaining notes are on the crystal's structure and ground state.", "Another structure of this formula, one from Alexandria in space group C2, whose strongest bonds, judged by their lengths, form layers, lies 6 meV per atom below the crystal.", "At its size, the gap in r²SCAN+rVV10 is typically 20 to 40% too narrow, by our tests, and can be under half the real one."]}, "run_times": {"this_property": ["Our DFT code, r²SCAN+rVV10 single point with Bader charges (24 atoms, 72 k-points): 54 s on 16 vCPUs (AMD EPYC)."]}}